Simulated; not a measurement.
{"subject": "A step of wet etching: the Cd–Se bond of Cd(OH)(H₂O)₂–SeH, attacked in water by HCl, with 3 further water molecules", "context": "The cluster is a free molecule that stands for one site of CdSe, with no lattice to hold it. A metal starts with at most four neighbours here, fewer than it has in many solids, and so may react far more easily than its film. Its levels include its uptake of water, which is taken to be fast, so they aren't like for like with a nonmetal's. It can take up only the case's own few waters, which it shares with any second metal, so it may still have too few. The etchant is met in hydrochloric acid and the SC-2 clean. Clusters and etchants are crossed systematically, so this needn't be a workable etch, and one step's rate isn't a film's etch rate.", "cluster_smiles": "[OH][Cd:1](<-[OH2])(<-[OH2])[SeH:2]", "etchant_smiles": "[ClH:3]", "numbered_atoms": "1 is the centre, 2 leaves it, and 3 or an atom like it attacks. Protons on N, O, S and halogens are free to move, so the names are of the starting forms.", "total_charge": 0, "method": {"search": "A learned potential (OrbMol-v2), with a correction for the solvent that we fitted to DFT, searched at random for the complexes, intermediates and saddles, with protons passing directly or by way of the other molecules. It kept only paths on which the named etchant breaks the named bond, though a water may bind the centre too, and which leave the cluster's other bonds whole. So an attack by another of the molecules, on another bond or on a capping group may be faster. Most of that search ran on a quicker network that we taught to copy the potential, which then refined the lowest. A second search tried more of the waters on each metal, and other ways of sharing them and their protons, at the minima and saddles of the likelier paths, and a third did so again at those that then seemed to decide the barrier. DFT converged those that seemed clearly lower, and ωB97M-V chose among them. B3LYP-D4 binds each of a metal's ligands about 10 kJ/mol more weakly than ωB97M-V. That, and its liking for H₃O⁺, were then allowed for in choosing those forms, the paths and the side wells. All structures are closed shells, so no path by way of radicals, or of the solid's own electrons and holes, was searched.", "structures_and_vibrations": "B3LYP-D4 in PySCF, in a C-PCM continuum of water with SMD's radii (but at least 2 Å for metals), then converged the lowest candidates, followed each saddle downhill to both its ends by relaxations in short steps, and gave the vibrations, by differences of its forces. Its basis is def2-SVP on H to F, and def2-TZVP on heavier atoms without the main groups' f functions, with diffuse functions on N, chalcogens and halogens. Every structure, vibration and energy here is from DFT or beyond. ", "energies": "Final energies are single points by PySCF, in the def2-TZVPD basis with density fitting, in SMD's continuum of water at 25 °C, with SMD18's radii for Br and I and at least 2 Å for each metal. Elements past Kr have def2's scalar-relativistic core potentials, and there is no other relativity, no spin–orbit coupling and no counterpoise correction. The second continuum is C-PCM, with 1.2 times the van der Waals radii (1.32 Å for H, and at least 2.4 Å for metals) and no surface tensions. The values in a vacuum are on the same structures. There most ions with two or more negative charges don't bind their last electrons, which only the basis holds in. CCSD(T) is a composite estimate of its basis limit in a vacuum, with ωB97M-V's solvation energy added: Hartree–Fock in quadruple zeta, MP2's correlation extrapolated from triple and quadruple zeta (both by PySCF), and Psi4's DLPNO-CCSD(T) less its local MP2 in triple zeta, with its normal cut-offs, but for a tight one on pairs and looser ones on triples. The bases are jun-cc-pV(n+d)Z for H, B to F and Al to Cl, cc-pwCVnZ for the d block, and aug-cc-pwCVnZ less its highest diffuse shell for the heavier p block, with core potentials from Cu on. The d block's outer cores and the heavier p block's d shells are correlated, and other cores are frozen. On 14 small reactions of ours, the local approximation was 0.014 eV (0.6% of their mean size) from canonical CCSD(T) on average, and at most 0.04 eV (3%), and bound every complex a little too weakly.", "charges_and_bond_orders": "Charges, Wiberg's bond orders (both in intrinsic atomic orbitals) and frontier levels are ωB97M-V's in SMD. Atoms are numbered by their lines in that point's own structure, and angles are in degrees.", "free_energies": "A free energy adds to each method's energy the zero-point and thermal terms of a rigid rotor and harmonic oscillator, with Grimme's free-rotor entropy for soft modes, at 1 mol/L. Each state is the lowest arrangement that was found for it, with no symmetry number or entropy of conformers, so values are for one bond. Changes of conformer and of hydrogen bonds, the moves of protons away from an intermediate's centre or within the reactants' and products' complexes, and a metal's uptake of water are all taken to be fast.", "barriers_and_rates": "The barrier is the largest rise in free energy along the path, from the separate reactants, their complex, or any intermediate that is reached before that rise's top. B3LYP-D4, with estimated thermal terms, judges which minima off the path are so reached. But where such a minimum seemed deep enough to raise the barrier, and its way in lay within about 30 kJ/mol of that top, ωB97M-V at 25 °C settles it for all methods. Every method's barrier is along the path that is lowest by ωB97M-V, which needn't be its own lowest. Rates are Eyring's, with no tunnelling or recrossing. The continuum is that of pure water at 25 °C at every temperature, which is a rough stand-in for a hot or concentrated bath, and its own entropy is counted in the energy. Bringing molecules together costs a gas's entropy here, so a barrier from the separate reactants probably grows too fast with temperature, by roughly 15 kJ/mol in 100 K, and these rates give no reliable activation energy."}, "known_errors": "These calculations missed their check against measurements, in every method. On 31 measured rates of molecules in water, ωB97M-V's barriers are 13 kJ/mol (17%) off on average, which is over a hundredfold in rate. It orders 49 of 53 clearly different pairs of molecules' rates rightly, but its differences are about as far off as the measured ones are large. Against 19 etch rates of Si, Ge and their compounds, each taken as one site's barrier, it's 27 kJ/mol (30%) off, and orders only 16 of 21 clear pairs rightly, so it doesn't predict selectivities. Its 22 activation energies are 30 kJ/mol (51%) too low on average. No molecule tested an oxidation, fluoride's attack on Si, or any bond of Si or Ge but Si–O, and nothing tested HfO₂, ZrO₂, a low-k film or any III–V compound but AlN. For metals, ωB97M-V's barriers are 15 kJ/mol (29%) too low on average for eight exchanges on dissolved Al and Ga. Against nine etch rates of metals' oxides they are 44 (54%) too low, and order only 8 of 14 clear pairs rightly. In our own tests, three new searches in place of the one, with an earlier and less thorough way of following them up, moved 102 barriers by 4 kJ/mol (6%) on average, 13 of them by over 10, and by at most 26. Converging and vibrating the structures again in a triple-zeta basis on every atom moved 21 smaller cases' barriers by 1.2 kJ/mol (1.4%) on average, and by at most 4. The forces leave out the grid's response. Adding it, on a finer grid, moved 34 structures' free energies by 0.3 kJ/mol on average (0.4% of a typical barrier), and by at most 3.", "separate_reactants": {"about": "The zero of every level is the cluster alone at 1 mol/L, and the etchant together with its waters at 1 mol/L, each in the continuum. That leaves out the coming together of Cl⁻ and H₃O⁺ from a dilute bath, whose free energy is +22 kJ/mol by ωB97M-V at 1 mol/L, from three waters round each. Its metal has taken up no more water there, so the other levels include any that it then binds.", "cluster": {"centre": "Cd2", "centre's_charge": 1.43, "centre's_neighbours": [{"atoms": "Cd2–Se5", "group": "SeH, which leaves", "length_ang": 2.551, "bond_order": 0.45, "charge": -0.75}, {"atoms": "Cd2–O1", "group": "OH", "length_ang": 2.111, "bond_order": 0.25, "charge": -1.2, "hydrogen_bonds_accepted": 0, "angle_from_the_leaving_atom": 150}, {"atoms": "Cd2–O3", "group": "OH₂", "length_ang": 2.425, "bond_order": 0.06, "charge": -0.81, "hydrogen_bonds_accepted": 0, "angle_from_the_leaving_atom": 106}, {"atoms": "Cd2–O4", "group": "OH₂", "length_ang": 2.416, "bond_order": 0.06, "charge": -0.81, "hydrogen_bonds_accepted": 0, "angle_from_the_leaving_atom": 107}], "highest_filled_eV": -8.669, "lowest_empty_eV": 0.51, "imaginary_modes_counted_as_real_per_cm": ["85i", "64i"]}, "etchant_with_its_waters": {"molecules": "Cl⁻ + H₃O⁺ + 2 H₂O", "highest_filled_eV": -9.665}}, "mechanism": "binding first: the metal takes a new group, beside its waters or in place of one, and the bond breaks afterwards", "lowest_path_found": [{"point": "the reactants' complex", "molecules": "CdSeH₉O₄⁺ + Cl⁻ + 2 H₂O", "free_energy_at_25_C_kJ_per_mol": {"ωB97M-V": -77.0, "PBE0-D3(BJ)": -70.9, "r²SCAN-D4": -71.4, "LC-ωPBE-D3(BJ)": -70.3, "ωB97M-V in C-PCM": -92.7}, "energy_without_thermal_terms_by_ωB97M-V_kJ_per_mol": -149.1, "centre": "Cd2", "centre's_charge": 1.47, "centre's_neighbours": [{"atoms": "Cd2–Se5", "group": "SeH, which leaves", "length_ang": 2.573, "bond_order": 0.43, "charge": -0.77}, {"atoms": "Cd2–O1", "group": "OH₂", "length_ang": 2.416, "bond_order": 0.08, "charge": -0.83, "hydrogen_bonds_accepted": 0, "angle_from_the_leaving_atom": 104}, {"atoms": "Cd2–O3", "group": "OH₂", "length_ang": 2.33, "bond_order": 0.1, "charge": -0.83, "hydrogen_bonds_accepted": 0, "angle_from_the_leaving_atom": 130}, {"atoms": "Cd2–O4", "group": "OH₂", "length_ang": 2.432, "bond_order": 0.07, "charge": -0.82, "hydrogen_bonds_accepted": 0, "angle_from_the_leaving_atom": 101}, {"atoms": "Cd2–O9", "group": "OH₂", "length_ang": 2.327, "bond_order": 0.1, "charge": -0.84, "hydrogen_bonds_accepted": 0, "angle_from_the_leaving_atom": 127}]}, {"point": "saddle 1", "what": "Between the two ends of its descents, Cd2–Cl6 forms and Cd2–O9 breaks.", "unstable_mode_per_cm": "55i", "that_mode_mostly_changes": ["Cd2–Cl6"], "free_energy_at_25_C_kJ_per_mol": {"ωB97M-V": -68.3, "PBE0-D3(BJ)": -56.1, "r²SCAN-D4": -59.9, "LC-ωPBE-D3(BJ)": -59.0, "ωB97M-V in C-PCM": -82.9}, "energy_without_thermal_terms_by_ωB97M-V_kJ_per_mol": -135.5, "centre": "Cd2", "centre's_charge": 1.45, "centre's_neighbours": [{"atoms": "Cd2–Se5", "group": "SeH, which leaves", "length_ang": 2.592, "bond_order": 0.41, "charge": -0.74}, {"atoms": "Cd2–O1", "group": "OH₂", "length_ang": 2.342, "bond_order": 0.1, "charge": -0.82, "hydrogen_bonds_accepted": 0, "angle_from_the_leaving_atom": 149}, {"atoms": "Cd2–O3", "group": "OH₂", "length_ang": 2.399, "bond_order": 0.08, "charge": -0.81, "hydrogen_bonds_accepted": 0, "angle_from_the_leaving_atom": 114}, {"atoms": "Cd2–O4", "group": "OH₂", "length_ang": 2.431, "bond_order": 0.07, "charge": -0.81, "hydrogen_bonds_accepted": 0, "angle_from_the_leaving_atom": 113}, {"atoms": "Cd2–Cl6", "group": "Cl", "length_ang": 2.935, "bond_order": 0.08, "charge": -0.81, "hydrogen_bonds_accepted": 2, "angle_from_the_leaving_atom": 94}, {"atoms": "Cd2–O9", "group": "OH₂", "length_ang": 2.57, "bond_order": 0.05, "charge": -0.82, "hydrogen_bonds_accepted": 0, "angle_from_the_leaving_atom": 91}]}, {"point": "intermediate 1", "what": "an intermediate with the bond whole, and a new group other than water on the metal", "molecules": "CdSeH₅O₂Cl + 4 H₂O", "free_energy_at_25_C_kJ_per_mol": {"ωB97M-V": -90.4, "PBE0-D3(BJ)": -90.3, "r²SCAN-D4": -84.7, "LC-ωPBE-D3(BJ)": -85.3, "ωB97M-V in C-PCM": -101.5}, "energy_without_thermal_terms_by_ωB97M-V_kJ_per_mol": -166.3, "centre": "Cd2", "centre's_charge": 1.41, "centre's_neighbours": [{"atoms": "Cd2–Se5", "group": "SeH, which leaves", "length_ang": 2.577, "bond_order": 0.41, "charge": -0.72}, {"atoms": "Cd2–O3", "group": "OH₂", "length_ang": 2.347, "bond_order": 0.09, "charge": -0.85, "hydrogen_bonds_accepted": 0, "angle_from_the_leaving_atom": 108}, {"atoms": "Cd2–O4", "group": "OH₂", "length_ang": 2.34, "bond_order": 0.09, "charge": -0.85, "hydrogen_bonds_accepted": 0, "angle_from_the_leaving_atom": 106}, {"atoms": "Cd2–Cl6", "group": "Cl", "length_ang": 2.486, "bond_order": 0.24, "charge": -0.78, "hydrogen_bonds_accepted": 1, "angle_from_the_leaving_atom": 139}]}, {"point": "saddle 2", "what": "Between the two ends of its descents, Cd2–Se5 breaks.", "unstable_mode_per_cm": "48i", "that_mode_mostly_changes": ["Cd2–Se5"], "free_energy_at_25_C_kJ_per_mol": {"ωB97M-V": -42.6, "PBE0-D3(BJ)": -31.4, "r²SCAN-D4": -34.4, "LC-ωPBE-D3(BJ)": -36.2, "ωB97M-V in C-PCM": -53.1}, "energy_without_thermal_terms_by_ωB97M-V_kJ_per_mol": -110.4, "centre": "Cd2", "centre's_charge": 1.53, "centre's_neighbours": [{"atoms": "Cd2–Se5", "group": "SeH, which leaves", "length_ang": 3.651, "bond_order": 0.04, "charge": -0.83}, {"atoms": "Cd2–O1", "group": "OH₂", "length_ang": 2.361, "bond_order": 0.1, "charge": -0.82, "hydrogen_bonds_accepted": 0, "angle_from_the_leaving_atom": 79}, {"atoms": "Cd2–O3", "group": "OH₂", "length_ang": 2.355, "bond_order": 0.1, "charge": -0.82, "hydrogen_bonds_accepted": 0, "angle_from_the_leaving_atom": 78}, {"atoms": "Cd2–O4", "group": "OH₂", "length_ang": 2.345, "bond_order": 0.1, "charge": -0.82, "hydrogen_bonds_accepted": 0, "angle_from_the_leaving_atom": 62}, {"atoms": "Cd2–Cl6", "group": "Cl", "length_ang": 2.477, "bond_order": 0.26, "charge": -0.83, "hydrogen_bonds_accepted": 0, "angle_from_the_leaving_atom": 168}, {"atoms": "Cd2–O9", "group": "OH₂", "length_ang": 2.322, "bond_order": 0.12, "charge": -0.84, "hydrogen_bonds_accepted": 0, "angle_from_the_leaving_atom": 83}], "other_imaginary_modes_counted_as_real_per_cm": ["10i"]}, {"point": "the products' complex", "molecules": "CdH₁₀O₅Cl⁺ + SeH⁻ + H₂O", "free_energy_at_25_C_kJ_per_mol": {"ωB97M-V": -52.3, "PBE0-D3(BJ)": -36.2, "r²SCAN-D4": -42.6, "LC-ωPBE-D3(BJ)": -44.7, "ωB97M-V in C-PCM": -62.8}, "energy_without_thermal_terms_by_ωB97M-V_kJ_per_mol": -113.7, "centre": "Cd2", "centre's_charge": 1.53, "centre's_neighbours": [{"atoms": "Cd2–Se5", "group": "SeH, which leaves", "length_ang": 4.414, "bond_order": 0, "charge": -0.84}, {"atoms": "Cd2–O1", "group": "OH₂", "length_ang": 2.367, "bond_order": 0.1, "charge": -0.82, "hydrogen_bonds_accepted": 0}, {"atoms": "Cd2–O3", "group": "OH₂", "length_ang": 2.376, "bond_order": 0.09, "charge": -0.82, "hydrogen_bonds_accepted": 0}, {"atoms": "Cd2–O4", "group": "OH₂", "length_ang": 2.4, "bond_order": 0.08, "charge": -0.81, "hydrogen_bonds_accepted": 0}, {"atoms": "Cd2–Cl6", "group": "Cl", "length_ang": 2.493, "bond_order": 0.26, "charge": -0.82, "hydrogen_bonds_accepted": 0}, {"atoms": "Cd2–O7", "group": "OH₂", "length_ang": 2.389, "bond_order": 0.09, "charge": -0.82, "hydrogen_bonds_accepted": 0}, {"atoms": "Cd2–O8", "group": "OH₂", "length_ang": 2.39, "bond_order": 0.09, "charge": -0.82, "hydrogen_bonds_accepted": 0}]}], "barrier": {"at_25_C_kJ_per_mol": {"ωB97M-V": 47.8, "PBE0-D3(BJ)": 58.9, "r²SCAN-D4": 50.3, "LC-ωPBE-D3(BJ)": 49.1, "ωB97M-V in C-PCM": 48.4}, "range_over_the_methods_kJ_per_mol": 11.1, "that_range_as_percent_of_ωB97M-V's_barrier": 23, "by_ωB97M-V_it_runs": "from intermediate 1 to saddle 2", "its_parts_by_ωB97M-V_kJ_per_mol": {"energy_in_a_vacuum": 109.0, "the_continuum": -53.0, "zero_point_energy": -5.7, "thermal_enthalpy": 1.0, "minus_T_times_entropy": -3.5}, "the_same_rise_by_the_structures'_B3LYP-D4_kJ_per_mol": 59.5}, "rates": [{"celsius": 25, "barrier_by_ωB97M-V_kJ_per_mol": 47.8, "log10_of_the_rate_per_second_with_1_mol_per_L_of_etchant_with_its_parts_together": {"ωB97M-V": 4.4, "PBE0-D3(BJ)": 2.5, "r²SCAN-D4": 4.0, "LC-ωPBE-D3(BJ)": 4.2, "ωB97M-V in C-PCM": 4.3}}, {"celsius": 80, "barrier_by_ωB97M-V_kJ_per_mol": 47.3, "log10_of_the_rate_per_second_with_1_mol_per_L_of_etchant_with_its_parts_together": {"ωB97M-V": 5.9, "PBE0-D3(BJ)": 4.2, "r²SCAN-D4": 5.5, "LC-ωPBE-D3(BJ)": 5.7, "ωB97M-V in C-PCM": 5.8}}], "net_reaction": {"about": "That bond's reaction with the neutral reagent, between separate molecules in the continuum with no explicit water, each at 1 mol/L but for water, which is pure. Against eight measured equilibria, ωB97M-V's net reactions are 28 kJ/mol (109%) too favourable for the four in which HF replaces a borate's OH, and 6 (47%) off on average for the rest.", "smiles": "Cl + [OH][Cd](<-[OH2])(<-[OH2])[SeH] >> [OH][Cd](<-[OH2])(<-[OH2])[Cl] + [SeH2]", "free_energy_at_25_C_kJ_per_mol": {"ωB97M-V": -28.9, "PBE0-D3(BJ)": -23.4, "r²SCAN-D4": -26.6, "LC-ωPBE-D3(BJ)": -27.0, "CCSD(T)": -26.8, "ωB97M-V in C-PCM": -25.1}, "energy_without_thermal_terms_by_ωB97M-V_kJ_per_mol": -26.3}, "starts_in_the_search": 10711, "series": ["Cd(OH)(H₂O)₂ bound to a chalcogen, in which what changes is the group that leaves", "Cd(OH)(H₂O)₂–SeH with each etchant"], "structures_ang": {"the separate cluster": ["O -1.978 -0.094 1.441", "Cd -0.299 -0.751 0.345", "O 1.043 1.238 0.693", "O -1.027 0.287 -1.712", "Se 1.343 -2.600 -0.281", "H -2.199 -0.763 2.105", "H 0.652 1.797 1.385", "H 1.923 1.005 1.032", "H -1.322 1.201 -1.564", "H -0.291 0.363 -2.340", "H 2.155 -1.682 -1.102"], "the reactants' complex": ["O 1.022 -1.283 -1.858", "Cd 1.151 -1.011 0.539", "O 1.540 1.181 -0.149", "O 0.733 0.129 2.646", "Se 2.804 -2.831 1.298", "Cl -2.151 1.268 2.163", "O -1.406 -0.049 -2.083", "O -0.946 2.176 -0.564", "O -1.169 -1.162 0.432", "H 0.160 -0.876 -2.117", "H 0.667 1.623 -0.315", "H 1.952 1.689 0.567", "H -0.167 0.535 2.604", "H 0.690 -0.505 3.380", "H 3.102 -3.254 -0.083", "H -1.563 -0.466 1.011", "H 0.940 -2.223 -2.081", "H -1.343 0.857 -1.697", "H -1.087 3.114 -0.764", "H -1.397 2.008 0.301", "H -1.421 -0.892 -0.482", "H -2.112 -0.027 -2.746"], "saddle 1": ["O -0.569 1.082 1.394", "Cd 0.726 -0.543 0.314", "O 0.012 -2.198 1.897", "O 2.426 -0.333 2.040", "Se 1.647 -1.534 -1.897", "Cl 2.103 2.027 -0.030", "O 0.018 1.606 -2.409", "O -2.171 1.397 -0.796", "O -1.666 -1.253 -0.302", "H 0.059 1.828 1.369", "H -0.932 -2.297 1.690", "H 0.038 -1.866 2.809", "H 2.830 0.483 1.689", "H 3.108 -1.017 1.943", "H 0.674 -2.642 -1.925", "H 0.681 1.878 -1.736", "H 0.253 0.672 -2.571", "H -2.924 1.954 -1.041", "H -1.558 -1.743 -1.131", "H -1.456 1.560 -1.466", "H -2.043 -0.383 -0.566", "H -1.258 1.322 0.725"], "intermediate 1": ["O -1.582 -1.494 -0.251", "Cd 0.539 1.787 -0.337", "O 0.480 0.520 1.638", "O 0.074 0.024 -1.804", "Se -1.528 3.325 -0.367", "Cl 3.005 1.973 -0.593", "O 1.011 -2.016 0.761", "O 2.567 -1.122 -1.417", "O -2.298 0.527 1.478", "H -1.978 -0.840 0.374", "H 0.112 -2.042 0.371", "H -0.485 0.461 1.814", "H 0.900 -0.509 -1.847", "H -0.580 -0.554 -1.337", "H -1.089 4.079 0.822", "H -2.317 -2.023 -0.595", "H 1.604 -1.821 0.004", "H 0.747 -0.406 1.396", "H 2.972 -0.256 -1.203", "H 3.185 -1.566 -2.018", "H -2.305 1.386 0.999", "H -3.033 0.566 2.110"], "saddle 2": ["O -0.217 -2.015 -1.724", "Cd -0.812 0.217 -1.235", "O -1.207 2.090 0.137", "O -2.824 -0.552 -0.308", "Se -0.720 -1.246 2.109", "Cl -1.364 1.076 -3.492", "O 1.279 2.375 1.265", "O 1.805 -1.990 0.107", "O 1.447 0.568 -0.827", "H 0.081 -2.091 -2.645", "H -1.867 1.861 0.811", "H -0.376 2.276 0.637", "H -2.439 -0.871 0.549", "H -3.143 -1.350 -0.761", "H -0.354 0.148 2.414", "H 1.527 1.201 -0.077", "H 0.582 -2.194 -1.171", "H 1.731 3.234 1.268", "H 1.176 -1.868 0.863", "H 2.499 -2.593 0.414", "H 1.793 -0.290 -0.490", "H 1.403 2.013 2.157"], "the products' complex": ["O -1.091 0.577 -0.441", "Cd 1.109 -0.293 -0.499", "O 0.024 -2.403 -0.628", "O 0.784 -0.093 -2.869", "Se -0.381 2.830 2.240", "Cl 3.458 -1.120 -0.623", "O 0.761 -0.302 1.864", "O 1.556 2.053 -0.395", "O -2.459 -1.700 0.328", "H -1.075 1.235 0.283", "H 0.467 -3.056 -0.064", "H -0.881 -2.296 -0.252", "H -1.687 -0.143 -0.129", "H 1.581 0.240 -3.314", "H -1.777 2.812 1.761", "H 0.987 2.396 0.340", "H 0.375 0.588 2.070", "H 1.597 -0.333 2.356", "H -2.649 -1.816 1.273", "H 2.467 2.230 -0.111", "H 0.100 0.570 -3.057", "H -3.267 -1.978 -0.133"]}, "run_times": ["search by a learned potential (OrbMol-v2) plus a model of solvation, 7 runs (11 to 22 atoms): 93 to 1,341 s each on 16 vCPUs (AMD EPYC, Intel Xeon).", "convergence of saddles, with the descents to their ends, by B3LYP-D4 in C-PCM water, in PySCF, 3 runs (22 atoms): 312 to 755 s each on 8 vCPUs (AMD EPYC).", "relaxation of the lowest candidates by B3LYP-D4 in C-PCM water, in PySCF, 4 runs (22 atoms): 228 to 461 s each on 8 vCPUs (AMD EPYC).", "vibrations by B3LYP-D4 in C-PCM water, in PySCF, 7 runs (22 atoms): 624 to 1,002 s each on 16 vCPUs (AMD EPYC, Intel Xeon).", "def2-TZVPD single points in PySCF, in four functionals in SMD water, and in ωB97M-V also in C-PCM and a vacuum, 12 runs (2 to 22 atoms): 9 to 816 s each on 4 vCPUs (AMD EPYC, Intel Xeon).", "relaxation of the lowest candidates by B3LYP-D4 in C-PCM water, in PySCF, 6 runs (2 to 11 atoms): 12 to 324 s each on 4 vCPUs (AMD EPYC).", "vibrations by B3LYP-D4 in C-PCM water, in PySCF, 5 runs (2 to 11 atoms): 7 to 289 s each on 4 vCPUs (AMD EPYC).", "search by a learned potential (OrbMol-v2) plus a model of solvation, 3 runs (2 to 10 atoms): 9 to 265 s each on 4 vCPUs (AMD EPYC)."]}